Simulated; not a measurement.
{"formula": "CaFeZn2H8", "space_group": "P-3", "property": "refractive index and optical absorption", "method": {"name": "r²SCAN by independent particles, moved to HSE06's gap, without excitons, local fields, phonons or spin–orbit coupling", "program": "dft"}, "notes": ["The onsets share the error of HSE06's gap. In our tests on eight compounds of Cr, Fe, Co or Ni without moments, HSE06's gap was always wider than the measured one, by 0.5 to 2.3 eV, about as much as it lay above plain r²SCAN's.", "The remaining notes are on the crystal's structure and ground state.", "The gap in r²SCAN is typically 20 to 30% too narrow, by our tests."], "caution": "Some of these results are doubtful; see the notes after them.", "structure": {"cell": {"a": 4.348, "c": 6.076}, "sites": [["Ca", "1a", 0, 0, 0], ["Fe", "1b", 0, 0, 0.5], ["Zn", "2d", "1/3", "2/3", 0.3454], ["H", "2d", "1/3", "2/3", 0.0625], ["H", "6g", 0.069, 0.3124, 0.6569]], "relaxed_in": "r²SCAN", "starting_structure": "a calculated one from the Alexandria database"}, "values": {"refractive_index_at_long_wavelengths": 2.22, "electronic_permittivity": 4.92, "refractive_index_at_589_nm": 2.29, "refractive_index_at_589_nm_by_polarisation": {"across c": 2.3, "along c": 2.29}, "birefringence_at_long_wavelengths": 0.009, "birefringence_at_589_nm": 0.009, "abbe_number": 23, "onset_of_direct_absorption_at_1_per_μm_eV": 3.9, "onset_above_band_gap_eV": 0.8, "onset_of_direct_absorption_at_10_per_μm_eV": 4.57, "direct_absorption_at_589_nm_per_μm": 0, "efficiency_of_an_ideal_solar_cell_0.5_μm_thick_by_direct_absorption_percent": 0.1}, "ground_state": {"method": "r²SCAN", "program": "dft", "energy_above_hull_meV_per_atom": 42, "magnetic_order": "none"}, "notes_on_the_results": {"notes": ["The shift to HSE06's gap, of 1.55 eV, is probably set by d or f levels. It would then be false for the other transitions, and this spectrum far from the real one.", "Every transition is moved up by 1.55 eV, which makes the least direct gap 3.77 eV, as in HSE06. The band gap in HSE06 is 3.10 eV, and without phonons nothing is absorbed between the two.", "The transition across r²SCAN's least direct gap, at M, is forbidden or nearly so: its Kane energy 2|p|²/m is under 0.01 eV. The first transition at that point whose mean Kane energy is 1 eV or more lies 1.83 eV higher.", "Up to 11 eV, the mean ε₂, smoothed by 0.1 eV, has peaks of 7.6 at 6.8 eV, 7.7 at 8.1 eV and 6.9 at 9.1 eV.", "Sunlight (AM1.5G) offers 1.4 mA/cm² above the band gap of 3.10 eV, of which a film 500 nm thick on a mirror, with no reflection at its front, absorbs 0.0 by direct transitions. With only the radiative loss of a perfect absorber with that gap, a film's efficiency would be 0.1%. With so indirect a gap a real film also absorbs with a phonon's help, as silicon does, and could be far more efficient.", "If this gap lies between the filled and the empty d levels of Fe, HSE06 may overstate it, since in pyrite it sets such levels over 1 eV farther apart than GW does (Zhang and Jiang, 2021, Front. Chem. 9, 747972). The onsets would then be too high, and the index too low."], "on_the_method": {"known_error": "In our test on pyrite, in which so large a shift was set by d levels, this method put the edge of absorption over 1 eV too high."}}, "run_times": {"this_property": ["HSE06 single point with band energies (12 atoms, 81 k-points, bands at 4 k-points): 17 s on 16 vCPUs (AMD EPYC).", "r²SCAN single point with independent-particle optics (12 atoms, 192 k-points, 66 bands, k·p interpolation between the k-points): 32 s on 4 vCPUs (Intel Xeon).", "r²SCAN single point with independent-particle optics (12 atoms, 192 k-points, 1 k-point for the optics, 26 empty bands): 13 s on 4 vCPUs (Intel Xeon).", "Together these used 7.5 vCPU-minutes."]}}